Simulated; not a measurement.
{"formula": "V6Fe5Ru", "space_group": "Immm", "property": "electric field gradients and quadrupole couplings", "method": {"name": "r²SCAN", "program": "dft", "known_error": "In our tests on 74 crystals, none a known magnet or with a U, 83 quadrupole couplings lay typically 10% from the measured ones, but small ones can be far off, and in four salts with nearly degenerate d orbitals Fe's Mössbauer splittings were mostly 1.6 to 3 times too large."}, "notes": ["The gradients are for atoms at rest. Vzz is the tensor's principal value of largest size. A coupling is the size of eQVzz/h, for the isotope's tabulated quadrupole moment Q (Stone, IAEA, INDC(NDS)-0833, 2021). A site's number counts its element's sites in the structure's order.", "The gradients are those of the magnetic state, whose order, uneven filling of the orbitals or slight distortion can give a site a gradient or an asymmetry that the structure's symmetry forbids. Where it makes a site's atoms differ, the largest is given. An NQR line leaves out the hyperfine field of that order, which would split it.", "The remaining notes are on the crystal's structure and ground state.", "r²SCAN puts the magnetic metals Cr, Fe and Co too low in energy beside many of their compounds, so one that has been made can seem unstable, most of all where that element is among its competing phases.", "r²SCAN can give a metal moments that are too large, or that the real one lacks, and can choose the wrong order."], "caution": "Some of these results are doubtful; see the notes after them.", "structure": {"cell": {"a": 4.15, "b": 5.861, "c": 12.482}, "sites": [["V", "4g", 0, 0.2461, 0], ["V", "8l", 0, 0.2518, 0.3319], ["Fe", "2b", 0, 0.5, 0.5], ["Fe", "4i", 0, 0, 0.1666], ["Fe", "4j", 0.5, 0, 0.333], ["Ru", "2c", 0.5, 0.5, 0]], "relaxed_in": "r²SCAN", "starting_structure": "a calculated one from the Alexandria database"}, "values": {"sites": {"V1": {"Vzz_1e21_V_per_m2": -0.31, "asymmetry": 0.83, "Vzz_axis": "along b", "isotope": "51V", "quadrupole_coupling_size_MHz": 0.395, "highest_NQR_line_MHz": 0.078}, "V2": {"Vzz_1e21_V_per_m2": -0.33, "asymmetry": 0.51, "Vzz_axis": "along its bonds to Fe and Ru", "isotope": "51V", "quadrupole_coupling_size_MHz": 0.414, "highest_NQR_line_MHz": 0.086}, "Fe1": {"Vzz_1e21_V_per_m2": -0.69, "asymmetry": 0.53}, "Fe2": {"Vzz_1e21_V_per_m2": 0.17, "asymmetry": 0.32}, "Fe3": {"Vzz_1e21_V_per_m2": 0.53, "asymmetry": 0.22}, "Ru": {"Vzz_1e21_V_per_m2": 0.53, "asymmetry": 0.19, "isotope": "101Ru", "quadrupole_coupling_size_MHz": 5.91, "highest_NQR_line_MHz": 1.76}}}, "ground_state": {"method": "r²SCAN", "program": "dft", "energy_above_hull_meV_per_atom": 107, "magnetic_order": "ferrimagnetic"}, "notes_on_the_results": {"notes": ["By Löwdin's projections, V1's d orbitals hold 3.95 electrons, and dxy + dx²−y² − (dxz + dyz)/2 − dz² is −0.01, with z along the axis of Vzz; V2's d orbitals hold 3.95 electrons, and dxy + dx²−y² − (dxz + dyz)/2 − dz² is +0.03, with z along the axis of Vzz. These counts move charge from anions to cations, so they compare only between sites with like neighbours, and to about 0.03 electron. A positive imbalance makes Vzz more positive, but uneven p orbitals, which aren't counted, often outweigh it.", "At Fe1, Fe2, Fe3 and Ru, a coarser mesh of k-points may change the gradient by up to a quarter, or by 0.04 × 10²¹ V/m² where it is small.", "Where the asymmetry is near 1, Vzz's sign and axis say little."]}, "run_times": {"this_property": ["r²SCAN single point with electric field gradients, 2 runs (12 atoms, spin-polarised): 36 s (560 k-points) and 63 s (1,125 k-points) on 16 vCPUs (AMD EPYC).", "r²SCAN single point (12 atoms, 560 k-points, spin-polarised): 66 s on 16 vCPUs (Intel Xeon).", "Together these used 44 vCPU-minutes."]}}